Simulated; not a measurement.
{"formula": "LaAg6Zn2", "space_group": "P4/mmm", "property": "electric field gradients and quadrupole couplings", "method": {"name": "r²SCAN", "program": "dft", "known_error": "In our tests on 74 crystals, 83 quadrupole couplings of various elements lay typically 10% from the measured ones, and within 25% four times in five, though small ones can be far off."}, "notes": ["The gradients are for atoms at rest. Vzz is the tensor's principal value of largest size. A coupling is the size of eQVzz/h, for the isotope's tabulated quadrupole moment Q (Stone, IAEA, INDC(NDS)-0833, 2021). A site's number counts its element's sites in the structure's order."], "caution": "Some of these results are doubtful; see the notes after them.", "values": {"sites": {"La": {"Vzz_1e21_V_per_m2": 2.02, "asymmetry": 0.0, "Vzz_axis": "along c", "isotope": "139La", "quadrupole_coupling_size_MHz": 10.1, "highest_NQR_line_MHz": 2.16}, "Ag1": {"Vzz_1e21_V_per_m2": 1.95, "asymmetry": 0.0}, "Ag2": {"Vzz_1e21_V_per_m2": 1.14, "asymmetry": 0.0}, "Ag3": {"Vzz_1e21_V_per_m2": 2.69, "asymmetry": 0.5}, "Zn": {"Vzz_1e21_V_per_m2": -1.93, "asymmetry": 0.0, "isotope": "67Zn", "quadrupole_coupling_size_MHz": 5.7, "highest_NQR_line_MHz": 1.71}}}, "structure": {"cell": {"a": 4.275, "c": 9.462}, "sites": [["La", "1a", 0, 0, 0], ["Ag", "1b", 0, 0, 0.5], ["Ag", "1d", 0.5, 0.5, 0.5], ["Ag", "4i", 0, 0.5, 0.2947], ["Zn", "2h", 0.5, 0.5, 0.1335]], "relaxed_in": "r²SCAN", "starting_structure": "a calculated one from the Alexandria database"}, "ground_state": {"method": "r²SCAN", "program": "dft", "energy_above_hull_meV_per_atom": 26, "magnetic_order": "none"}, "notes_on_the_results": {"notes": ["At Ag1, Ag2, Ag3 and Zn, a coarser mesh of k-points may change the gradient by up to a quarter, or by 0.04 × 10²¹ V/m² where it is small."]}, "run_times": {"this_property": ["r²SCAN single point with electric field gradients (9 atoms, 2,352 k-points): 24 s on 16 vCPUs (AMD EPYC).", "r²SCAN single point with electric field gradients (9 atoms, 1,152 k-points): 22 s on 4 vCPUs (AMD EPYC).", "Together these used 7.9 vCPU-minutes."]}}